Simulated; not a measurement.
{"material": "amorphous La₀.₈Zn₀.₂O₁.₄ on GaN", "family": "amorphous insulators on GaN and silicon carbide", "design": {"channel": "GaN", "host": "La", "guest": "Zn", "share": 0.2, "nitrogen": 0}, "what": "one periodic stack of amorphous La₀.₈Zn₀.₂O₁.₄ and GaN(0001), with two interfaces", "formula": "Ga120La32Zn8H18N120O65", "method": "Quenched from the melt with the learned potential PET-MAD, and partly relaxed in r²SCAN with the channel's inner planes held. The barriers use this stack's line-up, HSE06 edges for the channel, and dielectric-dependent PBE0 edges for the vibrating glass. The channel is two mirrored halves, whose backs are capped with hydrogen and face each other across a gap.", "check_against_measurements": {"summary": "Barriers for holes were compared with 18 photoemission values from three groups, mostly of simple oxides on GaN. A change of insulator within one group's values was 0.63 eV off, against 1.03 eV for predicting no change, but among the metal oxides alone it was hardly better than predicting no change. Barriers for electrons failed the same check (1.6 eV off, no better than no change), and oxynitrides, the interface's own dipole and the other properties are unchecked.", "properties": {"barrier for holes": {"bar": "missed, with an error in a change of 0.63 eV, where 0.5 was allowed and predicting no change gives 1.03", "least_change_taken_as_resolved": "0.65 eV"}}, "failed": {"barrier for electrons": "an error in a change of 1.63 eV, against a bar of 0.50 and 1.60 for predicting no change"}}, "known_limit": "Against 12 measured cases on GaN and SiC, ten of this method's conduction edges were within about 0.8 eV, as often high as low. MgO's was about 3 eV too low, and that of an oxide of Al and Ti 1.5 eV too high. So a change in the barrier for electrons between insulators was no better than predicting none.", "caveats": ["By our own rule, a cell is partly crystallised if its cations' strongest Bragg peak is over half a perfect crystal's. Glassy ones have 0.15 to 0.4 of it, and some lie between.", "The hybrid's gaps of these glasses can miss those of real films by about 2 eV either way. Silica's is 9.9 eV against a measured 8.9 (Afanas'ev and Stesmans, 2000), and MgO's barriers on GaN are 2.3 eV for holes and 0.1 for electrons, against a measured 1.2 and 2.8 (Supardan and colleagues, 2019)."], "against_photoemission": "This very pair wasn't compared. In the check's La₂O₃ on GaN, the barrier for holes is 0.97 eV below one group's measured value. This design may miss by another amount.", "quench_ps": 13.8, "partly_crystallised": false, "strongest_bragg_peak_of_the_cations": 0.326, "barriers_ev": {"electrons": 1.182, "holes": 0.487}, "r2scan_gap_at_one_k_point_ev": 2.036, "largest_force_left_ev_angstrom": 0.185, "structure_from_learned_potential": {"lattice_angstrom": [[9.567, 5.524, 0.0], [-9.567, 5.524, 0.0], [0.0, 0.0, 46.608]], "sites_fractional": [["Ga", 0.003, 0.4976, 0.5926], ["Ga", 0.1644, 0.83, 0.6022], ["Ga", 0.004, 0.0026, 0.6043], ["Ga", 0.1723, 0.3351, 0.6043], ["Ga", 0.3399, 0.6672, 0.6031], ["Ga", 0.3331, 0.1644, 0.6043], ["Ga", 0.4986, 0.498, 0.5994], ["Ga", 0.6697, 0.8315, 0.6024], ["Ga", 0.499, 0.996, 0.604], ["Ga", 0.6638, 0.3301, 0.5918], ["Ga", 0.8297, 0.664, 0.6037], ["Ga", 0.8325, 0.1638, 0.6024], ["N", 0.1694, 0.6655, 0.5876], ["N", 0.333, 0.9978, 0.5892], ["N", 0.1699, 0.1681, 0.5891], ["N", 0.3323, 0.4995, 0.5877], ["N", 0.5039, 0.8347, 0.5885], ["N", 0.4968, 0.3286, 0.5868], ["N", 0.6677, 0.6642, 0.5875], ["N", 0.8362, 0.0003, 0.5889], ["N", 0.6658, 0.1634, 0.5877], ["N", 0.8343, 0.4992, 0.5879], ["N", 0.9965, 0.8305, 0.5893], ["N", 0.0015, 0.3295, 0.5882], ["Ga", 0.1704, 0.6698, 0.5453], ["Ga", 0.3339, 0.0005, 0.5471], ["Ga", 0.1669, 0.1665, 0.5472], ["Ga", 0.3321, 0.4999, 0.5463], ["Ga", 0.5009, 0.8335, 0.5468], ["Ga", 0.496, 0.3321, 0.5448], ["Ga", 0.667, 0.6672, 0.5461], ["Ga", 0.8341, 0.999, 0.5469], ["Ga", 0.6662, 0.1627, 0.5452], ["Ga", 0.8338, 0.5027, 0.5442], ["Ga", 0.9997, 0.8339, 0.5471], ["Ga", 0.0008, 0.3299, 0.5455], ["N", 0.0, 0.5, 0.5325], ["N", 0.1667, 0.8333, 0.5325], ["N", 0.0, 0.0, 0.5325], ["N", 0.1667, 0.3333, 0.5325], ["N", 0.3333, 0.6667, 0.5325], ["N", 0.3333, 0.1667, 0.5325], ["N", 0.5, 0.5, 0.5325], ["N", 0.6667, 0.8333, 0.5325], ["N", 0.5, 0.0, 0.5325], ["N", 0.6667, 0.3333, 0.5325], ["N", 0.8333, 0.6667, 0.5325], ["N", 0.8333, 0.1667, 0.5325], ["Ga", 0.0, 0.5, 0.4905], ["Ga", 0.1667, 0.8333, 0.4905], ["Ga", 0.0, 0.0, 0.4905], ["Ga", 0.1667, 0.3333, 0.4905], ["Ga", 0.3333, 0.6667, 0.4905], ["Ga", 0.3333, 0.1667, 0.4905], ["Ga", 0.5, 0.5, 0.4905], ["Ga", 0.6667, 0.8333, 0.4905], ["Ga", 0.5, 0.0, 0.4905], ["Ga", 0.6667, 0.3333, 0.4905], ["Ga", 0.8333, 0.6667, 0.4905], ["Ga", 0.8333, 0.1667, 0.4905], ["N", 0.1667, 0.6667, 0.4768], ["N", 0.3333, 1.0, 0.4768], ["N", 0.1667, 0.1667, 0.4768], ["N", 0.3333, 0.5, 0.4768], ["N", 0.5, 0.8333, 0.4768], ["N", 0.5, 0.3333, 0.4768], ["N", 0.6667, 0.6667, 0.4768], ["N", 0.8333, 1.0, 0.4768], ["N", 0.6667, 0.1667, 0.4768], ["N", 0.8333, 0.5, 0.4768], ["N", 0.0, 0.8333, 0.4768], ["N", 1.0, 0.3333, 0.4768], ["Ga", 0.1667, 0.6667, 0.4348], ["Ga", 0.3333, 1.0, 0.4348], ["Ga", 0.1667, 0.1667, 0.4348], ["Ga", 0.3333, 0.5, 0.4348], ["Ga", 0.5, 0.8333, 0.4348], ["Ga", 0.5, 0.3333, 0.4348], ["Ga", 0.6667, 0.6667, 0.4348], ["Ga", 0.8333, 1.0, 0.4348], ["Ga", 0.6667, 0.1667, 0.4348], ["Ga", 0.8333, 0.5, 0.4348], ["Ga", 0.0, 0.8333, 0.4348], ["Ga", 1.0, 0.3333, 0.4348], ["N", 0.0, 0.5, 0.4211], ["N", 0.1667, 0.8333, 0.4211], ["N", 0.0, 0.0, 0.4211], ["N", 0.1667, 0.3333, 0.4211], ["N", 0.3333, 0.6667, 0.4211], ["N", 0.3333, 0.1667, 0.4211], ["N", 0.5, 0.5, 0.4211], ["N", 0.6667, 0.8333, 0.4211], ["N", 0.5, 0.0, 0.4211], ["N", 0.6667, 0.3333, 0.4211], ["N", 0.8333, 0.6667, 0.4211], ["N", 0.8333, 0.1667, 0.4211], ["Ga", 0.0, 0.5, 0.3791], ["Ga", 0.1667, 0.8333, 0.3791], ["Ga", 0.0, 0.0, 0.3791], ["Ga", 0.1667, 0.3333, 0.3791], ["Ga", 0.3333, 0.6667, 0.3791], ["Ga", 0.3333, 0.1667, 0.3791], ["Ga", 0.5, 0.5, 0.3791], ["Ga", 0.6667, 0.8333, 0.3791], ["Ga", 0.5, 0.0, 0.3791], ["Ga", 0.6667, 0.3333, 0.3791], ["Ga", 0.8333, 0.6667, 0.3791], ["Ga", 0.8333, 0.1667, 0.3791], ["N", 0.1667, 0.6667, 0.3654], ["N", 0.3333, 1.0, 0.3654], ["N", 0.1667, 0.1667, 0.3654], ["N", 0.3333, 0.5, 0.3654], ["N", 0.5, 0.8333, 0.3654], ["N", 0.5, 0.3333, 0.3654], ["N", 0.6667, 0.6667, 0.3654], ["N", 0.8333, 1.0, 0.3654], ["N", 0.6667, 0.1667, 0.3654], ["N", 0.8333, 0.5, 0.3654], ["N", 0.0, 0.8333, 0.3654], ["N", 1.0, 0.3333, 0.3654], ["H", 0.3333, 1.0, 0.3435], ["H", 0.1667, 0.1667, 0.3435], ["H", 0.3333, 0.5, 0.3435], ["H", 0.5, 0.8333, 0.3435], ["H", 0.6667, 0.6667, 0.3435], ["H", 0.6667, 0.1667, 0.3435], ["H", 0.8333, 0.5, 0.3435], ["H", 0.0, 0.8333, 0.3435], ["H", 1.0, 0.3333, 0.3435], ["Ga", 0.0065, 0.5043, 0.9983], ["Ga", 0.1682, 0.8384, 0.0015], ["Ga", 0.9991, 0.996, 0.0025], ["Ga", 0.161, 0.3245, 0.001], ["Ga", 0.3349, 0.667, 0.9995], ["Ga", 0.3403, 0.1694, 0.0017], ["Ga", 0.4986, 0.5075, 0.9982], ["Ga", 0.6761, 0.8405, 0.9981], ["Ga", 0.4972, 0.9958, 0.9976], ["Ga", 0.6673, 0.3339, 0.0084], ["Ga", 0.8279, 0.6624, 0.9995], ["Ga", 0.8327, 0.1739, 0.9988], ["N", 0.1694, 0.6697, 0.0135], ["N", 0.3378, 0.002, 0.0144], ["N", 0.1696, 0.1634, 0.0148], ["N", 0.3283, 0.4965, 0.0131], ["N", 0.504, 0.8334, 0.0124], ["N", 0.5038, 0.3423, 0.0138], ["N", 0.6661, 0.6699, 0.0132], ["N", 0.8366, 0.0086, 0.0137], ["N", 0.6621, 0.1633, 0.0136], ["N", 0.8374, 0.4997, 0.0136], ["N", 0.9953, 0.8266, 0.0146], ["N", 0.9999, 0.3366, 0.0134], ["Ga", 0.1674, 0.6668, 0.0554], ["Ga", 0.3344, 1.0, 0.0559], ["Ga", 0.1668, 0.1663, 0.0563], ["Ga", 0.3327, 0.4998, 0.0553], ["Ga", 0.5008, 0.8332, 0.0548], ["Ga", 0.4986, 0.335, 0.0566], ["Ga", 0.6665, 0.6675, 0.0552], ["Ga", 0.8332, 0.0008, 0.0556], ["Ga", 0.6659, 0.1635, 0.0563], ["Ga", 0.8366, 0.5025, 0.0564], ["Ga", 0.9995, 0.8322, 0.0561], ["Ga", 0.9999, 0.3339, 0.0554], ["N", 0.0, 0.5, 0.0695], ["N", 0.1667, 0.8333, 0.0695], ["N", 0.0, 0.0, 0.0695], ["N", 0.1667, 0.3333, 0.0695], ["N", 0.3333, 0.6667, 0.0695], ["N", 0.3333, 0.1667, 0.0695], ["N", 0.5, 0.5, 0.0695], ["N", 0.6667, 0.8333, 0.0695], ["N", 0.5, 0.0, 0.0695], ["N", 0.6667, 0.3333, 0.0695], ["N", 0.8333, 0.6667, 0.0695], ["N", 0.8333, 0.1667, 0.0695], ["Ga", 0.0, 0.5, 0.1114], ["Ga", 0.1667, 0.8333, 0.1114], ["Ga", 0.0, 0.0, 0.1114], ["Ga", 0.1667, 0.3333, 0.1114], ["Ga", 0.3333, 0.6667, 0.1114], ["Ga", 0.3333, 0.1667, 0.1114], ["Ga", 0.5, 0.5, 0.1114], ["Ga", 0.6667, 0.8333, 0.1114], ["Ga", 0.5, 0.0, 0.1114], ["Ga", 0.6667, 0.3333, 0.1114], ["Ga", 0.8333, 0.6667, 0.1114], ["Ga", 0.8333, 0.1667, 0.1114], ["N", 0.1667, 0.6667, 0.1252], ["N", 0.3333, 1.0, 0.1252], ["N", 0.1667, 0.1667, 0.1252], ["N", 0.3333, 0.5, 0.1252], ["N", 0.5, 0.8333, 0.1252], ["N", 0.5, 0.3333, 0.1252], ["N", 0.6667, 0.6667, 0.1252], ["N", 0.8333, 1.0, 0.1252], ["N", 0.6667, 0.1667, 0.1252], ["N", 0.8333, 0.5, 0.1252], ["N", 0.0, 0.8333, 0.1252], ["N", 1.0, 0.3333, 0.1252], ["Ga", 0.1667, 0.6667, 0.1672], ["Ga", 0.3333, 1.0, 0.1672], ["Ga", 0.1667, 0.1667, 0.1672], ["Ga", 0.3333, 0.5, 0.1672], ["Ga", 0.5, 0.8333, 0.1672], ["Ga", 0.5, 0.3333, 0.1672], ["Ga", 0.6667, 0.6667, 0.1672], ["Ga", 0.8333, 1.0, 0.1672], ["Ga", 0.6667, 0.1667, 0.1672], ["Ga", 0.8333, 0.5, 0.1672], ["Ga", 0.0, 0.8333, 0.1672], ["Ga", 1.0, 0.3333, 0.1672], ["N", 0.0, 0.5, 0.1809], ["N", 0.1667, 0.8333, 0.1809], ["N", 0.0, 0.0, 0.1809], ["N", 0.1667, 0.3333, 0.1809], ["N", 0.3333, 0.6667, 0.1809], ["N", 0.3333, 0.1667, 0.1809], ["N", 0.5, 0.5, 0.1809], ["N", 0.6667, 0.8333, 0.1809], ["N", 0.5, 0.0, 0.1809], ["N", 0.6667, 0.3333, 0.1809], ["N", 0.8333, 0.6667, 0.1809], ["N", 0.8333, 0.1667, 0.1809], ["Ga", 0.0, 0.5, 0.2229], ["Ga", 0.1667, 0.8333, 0.2229], ["Ga", 0.0, 0.0, 0.2229], ["Ga", 0.1667, 0.3333, 0.2229], ["Ga", 0.3333, 0.6667, 0.2229], ["Ga", 0.3333, 0.1667, 0.2229], ["Ga", 0.5, 0.5, 0.2229], ["Ga", 0.6667, 0.8333, 0.2229], ["Ga", 0.5, 0.0, 0.2229], ["Ga", 0.6667, 0.3333, 0.2229], ["Ga", 0.8333, 0.6667, 0.2229], ["Ga", 0.8333, 0.1667, 0.2229], ["N", 0.1667, 0.6667, 0.2366], ["N", 0.3333, 1.0, 0.2366], ["N", 0.1667, 0.1667, 0.2366], ["N", 0.3333, 0.5, 0.2366], ["N", 0.5, 0.8333, 0.2366], ["N", 0.5, 0.3333, 0.2366], ["N", 0.6667, 0.6667, 0.2366], ["N", 0.8333, 1.0, 0.2366], ["N", 0.6667, 0.1667, 0.2366], ["N", 0.8333, 0.5, 0.2366], ["N", 0.0, 0.8333, 0.2366], ["N", 1.0, 0.3333, 0.2366], ["H", 0.3333, 1.0, 0.2585], ["H", 0.1667, 0.1667, 0.2585], ["H", 0.3333, 0.5, 0.2585], ["H", 0.5, 0.8333, 0.2585], ["H", 0.6667, 0.6667, 0.2585], ["H", 0.6667, 0.1667, 0.2585], ["H", 0.8333, 0.5, 0.2585], ["H", 0.0, 0.8333, 0.2585], ["H", 1.0, 0.3333, 0.2585], ["O", 0.8047, 0.9608, 0.8024], ["La", 0.1374, 0.8106, 0.7409], ["La", 0.9043, 0.0832, 0.934], ["O", 0.4839, 0.5216, 0.9591], ["La", 0.9371, 0.8192, 0.6736], ["La", 0.1494, 0.5853, 0.7993], ["O", 0.1384, 0.5864, 0.7462], ["La", 0.8164, 0.887, 0.7462], ["O", 0.1761, 0.8536, 0.9621], ["O", 0.9237, 0.5601, 0.8014], ["O", 0.4686, 0.948, 0.8967], ["La", 0.5861, 0.8783, 0.6793], ["O", 0.1033, 0.5599, 0.8501], ["O", 0.4909, 0.9839, 0.9581], ["O", 0.1746, 0.3399, 0.7084], ["O", 0.9217, 0.3727, 0.6879], ["O", 0.3581, 0.4408, 0.8437], ["O", 0.0243, 0.5246, 0.9582], ["O", 0.3427, 0.6771, 0.6416], ["O", 0.9642, 0.1464, 0.7505], ["La", 0.7728, 0.8612, 0.856], ["O", 0.7483, 0.9925, 0.895], ["O", 0.3557, 0.7602, 0.6976], ["Zn", 0.4706, 0.611, 0.8663], ["O", 0.4197, 0.429, 0.7479], ["O", 0.019, 0.0158, 0.6435], ["O", 0.4938, 0.474, 0.6377], ["Zn", 0.1818, 0.1379, 0.9504], ["O", 0.7137, 0.8743, 0.9591], ["La", 0.6459, 0.1114, 0.8693], ["O", 0.8387, 0.321, 0.8568], ["O", 0.6474, 0.6369, 0.8835], ["La", 0.2934, 0.7694, 0.8678], ["O", 0.5593, 0.3255, 0.697], ["O", 0.803, 0.6265, 0.9608], ["O", 0.5771, 0.0898, 0.8203], ["O", 0.805, 0.6284, 0.6429], ["O", 0.6939, 0.633, 0.7755], ["La", 0.0563, 0.3278, 0.855], ["La", 0.526, 0.8646, 0.7962], ["La", 0.9863, 0.1795, 0.6723], ["O", 0.6035, 0.2646, 0.9024], ["O", 0.1886, 0.1466, 0.7964], ["Zn", 0.0148, 0.9845, 0.8112], ["O", 0.8621, 0.5686, 0.9044], ["O", 0.0074, 0.0821, 0.8507], ["O", 0.0038, 0.9797, 0.9633], ["O", 0.5515, 0.6053, 0.6953], ["O", 0.332, 0.6663, 0.9591], ["O", 0.6064, 0.0902, 0.6975], ["La", 0.3326, 0.043, 0.8072], ["O", 0.4934, 0.2535, 0.7821], ["O", 0.3786, 0.6203, 0.7855], ["La", 0.267, 0.4535, 0.9302], ["O", 0.2703, 0.0713, 0.7177], ["Zn", 0.1892, 0.6989, 0.9447], ["La", 0.8802, 0.567, 0.8546], ["O", 0.3501, 0.1712, 0.6436], ["La", 0.3704, 0.0431, 0.9261], ["La", 0.3199, 0.9833, 0.6707], ["O", 0.1711, 0.3426, 0.6434], ["La", 0.4808, 0.4728, 0.7975], ["La", 0.1642, 0.6181, 0.6705], ["La", 0.6668, 0.5167, 0.7297], ["La", 0.729, 0.3232, 0.8009], ["O", 0.297, 0.813, 0.8175], ["O", 0.8387, 0.9561, 0.696], ["La", 0.2072, 0.2073, 0.7477], ["O", 0.9242, 0.7921, 0.8341], ["O", 0.0156, 0.8766, 0.774], ["La", 0.4636, 0.3216, 0.8662], ["O", 0.6479, 0.4357, 0.8325], ["O", 0.0274, 0.317, 0.9053], ["Zn", 0.8745, 0.7021, 0.7941], ["O", 0.1291, 0.2754, 0.962], ["O", 0.5148, 0.0143, 0.6431], ["O", 0.1745, 0.7833, 0.9083], ["O", 0.5863, 0.834, 0.746], ["La", 0.3665, 0.3569, 0.6755], ["O", 0.1142, 0.0366, 0.9124], ["La", 0.385, 0.6232, 0.7343], ["La", 0.5344, 0.8288, 0.9296], ["Zn", 0.9214, 0.1476, 0.7913], ["La", 0.9639, 0.358, 0.7354], ["La", 0.6993, 0.27, 0.667], ["O", 0.8679, 0.7236, 0.721], ["La", 0.9847, 0.7901, 0.9318], ["O", 0.6824, 0.8161, 0.6412], ["O", 0.1183, 0.7867, 0.6936], ["O", 0.7478, 0.3324, 0.7493], ["Zn", 0.1413, 0.0625, 0.8723], ["O", 0.8231, 0.2052, 0.9597], ["O", 0.3122, 0.0794, 0.8591], ["La", 0.6221, 0.4967, 0.9264], ["O", 0.3678, 0.6422, 0.8967], ["O", 0.8248, 0.1806, 0.641], ["O", 0.3881, 0.3641, 0.9071], ["O", 0.1527, 0.8064, 0.6408], ["La", 0.8689, 0.378, 0.9238], ["O", 0.3677, 0.9446, 0.7635], ["O", 0.5416, 0.7916, 0.8434], ["La", 0.5108, 0.1448, 0.7367], ["O", 0.3621, 0.185, 0.9624], ["O", 0.9888, 0.3321, 0.801], ["Zn", 0.6331, 0.634, 0.6567]]}, "structure_after_r2scan": {"lattice_angstrom": [[9.567, 5.524, 0.0], [-9.567, 5.524, 0.0], [0.0, 0.0, 46.608]], "sites_fractional": [["Ga", 0.0024, 0.4974, 0.5937], ["Ga", 0.1624, 0.8295, 0.6031], ["Ga", 0.0025, 0.0024, 0.6045], ["Ga", 0.1724, 0.3342, 0.6045], ["Ga", 0.3368, 0.6654, 0.6035], ["Ga", 0.333, 0.1645, 0.6043], ["Ga", 0.498, 0.4975, 0.6005], ["Ga", 0.6678, 0.8312, 0.6031], ["Ga", 0.4969, 0.9949, 0.6045], ["Ga", 0.6628, 0.3304, 0.5922], ["Ga", 0.8289, 0.6657, 0.6046], ["Ga", 0.8303, 0.1631, 0.6024], ["N", 0.1678, 0.6659, 0.5878], ["N", 0.3313, 0.9967, 0.5893], ["N", 0.169, 0.1671, 0.5891], ["N", 0.3322, 0.4989, 0.5879], ["N", 0.5018, 0.8334, 0.5888], ["N", 0.4962, 0.329, 0.5867], ["N", 0.6666, 0.6642, 0.5879], ["N", 0.8343, 0.9997, 0.5889], ["N", 0.6637, 0.1631, 0.5877], ["N", 0.8337, 0.4999, 0.5884], ["N", 0.9956, 0.8308, 0.5895], ["N", 0.0008, 0.3294, 0.5883], ["Ga", 0.1701, 0.6698, 0.5458], ["Ga", 0.3335, 0.0001, 0.5475], ["Ga", 0.1668, 0.1664, 0.5474], ["Ga", 0.3323, 0.4999, 0.5467], ["Ga", 0.5006, 0.8334, 0.5472], ["Ga", 0.4958, 0.3323, 0.5451], ["Ga", 0.6668, 0.6672, 0.5466], ["Ga", 0.8338, 0.9988, 0.5472], ["Ga", 0.6658, 0.1626, 0.5456], ["Ga", 0.8341, 0.503, 0.5448], ["Ga", 0.9995, 0.834, 0.5475], ["Ga", 0.0009, 0.3302, 0.5459], ["N", 0.0, 0.5, 0.5325], ["N", 0.1667, 0.8333, 0.5325], ["N", 0.0, 0.0, 0.5325], ["N", 0.1667, 0.3333, 0.5325], ["N", 0.3333, 0.6667, 0.5325], ["N", 0.3333, 0.1667, 0.5325], ["N", 0.5, 0.5, 0.5325], ["N", 0.6667, 0.8333, 0.5325], ["N", 0.5, 0.0, 0.5325], ["N", 0.6667, 0.3333, 0.5325], ["N", 0.8333, 0.6667, 0.5325], ["N", 0.8333, 0.1667, 0.5325], ["Ga", 0.0, 0.5, 0.4905], ["Ga", 0.1667, 0.8333, 0.4905], ["Ga", 0.0, 0.0, 0.4905], ["Ga", 0.1667, 0.3333, 0.4905], ["Ga", 0.3333, 0.6667, 0.4905], ["Ga", 0.3333, 0.1667, 0.4905], ["Ga", 0.5, 0.5, 0.4905], ["Ga", 0.6667, 0.8333, 0.4905], ["Ga", 0.5, 0.0, 0.4905], ["Ga", 0.6667, 0.3333, 0.4905], ["Ga", 0.8333, 0.6667, 0.4905], ["Ga", 0.8333, 0.1667, 0.4905], ["N", 0.1667, 0.6667, 0.4768], ["N", 0.3333, 1.0, 0.4768], ["N", 0.1667, 0.1667, 0.4768], ["N", 0.3333, 0.5, 0.4768], ["N", 0.5, 0.8333, 0.4768], ["N", 0.5, 0.3333, 0.4768], ["N", 0.6667, 0.6667, 0.4768], ["N", 0.8333, 1.0, 0.4768], ["N", 0.6667, 0.1667, 0.4768], ["N", 0.8333, 0.5, 0.4768], ["N", 0.0, 0.8333, 0.4768], ["N", 1.0, 0.3333, 0.4768], ["Ga", 0.1667, 0.6667, 0.4348], ["Ga", 0.3333, 1.0, 0.4348], ["Ga", 0.1667, 0.1667, 0.4348], ["Ga", 0.3333, 0.5, 0.4348], ["Ga", 0.5, 0.8333, 0.4348], ["Ga", 0.5, 0.3333, 0.4348], ["Ga", 0.6667, 0.6667, 0.4348], ["Ga", 0.8333, 1.0, 0.4348], ["Ga", 0.6667, 0.1667, 0.4348], ["Ga", 0.8333, 0.5, 0.4348], ["Ga", 0.0, 0.8333, 0.4348], ["Ga", 1.0, 0.3333, 0.4348], ["N", 0.0, 0.5, 0.4211], ["N", 0.1667, 0.8333, 0.4211], ["N", 0.0, 0.0, 0.4211], ["N", 0.1667, 0.3333, 0.4211], ["N", 0.3333, 0.6667, 0.4211], ["N", 0.3333, 0.1667, 0.4211], ["N", 0.5, 0.5, 0.4211], ["N", 0.6667, 0.8333, 0.4211], ["N", 0.5, 0.0, 0.4211], ["N", 0.6667, 0.3333, 0.4211], ["N", 0.8333, 0.6667, 0.4211], ["N", 0.8333, 0.1667, 0.4211], ["Ga", 0.0, 0.5, 0.3791], ["Ga", 0.1667, 0.8333, 0.3791], ["Ga", 0.0, 0.0, 0.3791], ["Ga", 0.1667, 0.3333, 0.3791], ["Ga", 0.3333, 0.6667, 0.3791], ["Ga", 0.3333, 0.1667, 0.3791], ["Ga", 0.5, 0.5, 0.3791], ["Ga", 0.6667, 0.8333, 0.3791], ["Ga", 0.5, 0.0, 0.3791], ["Ga", 0.6667, 0.3333, 0.3791], ["Ga", 0.8333, 0.6667, 0.3791], ["Ga", 0.8333, 0.1667, 0.3791], ["N", 0.1667, 0.6667, 0.3654], ["N", 0.3333, 1.0, 0.3654], ["N", 0.1667, 0.1667, 0.3654], ["N", 0.3333, 0.5, 0.3654], ["N", 0.5, 0.8333, 0.3654], ["N", 0.5, 0.3333, 0.3654], ["N", 0.6667, 0.6667, 0.3654], ["N", 0.8333, 1.0, 0.3654], ["N", 0.6667, 0.1667, 0.3654], ["N", 0.8333, 0.5, 0.3654], ["N", 0.0, 0.8333, 0.3654], ["N", 1.0, 0.3333, 0.3654], ["H", 0.3333, 1.0, 0.3435], ["H", 0.1667, 0.1667, 0.3435], ["H", 0.3333, 0.5, 0.3435], ["H", 0.5, 0.8333, 0.3435], ["H", 0.6667, 0.6667, 0.3435], ["H", 0.6667, 0.1667, 0.3435], ["H", 0.8333, 0.5, 0.3435], ["H", 0.0, 0.8333, 0.3435], ["H", 1.0, 0.3333, 0.3435], ["Ga", 0.0078, 0.5054, 0.9975], ["Ga", 0.1681, 0.8387, 0.0012], ["Ga", 0.9991, 0.9967, 0.0021], ["Ga", 0.1608, 0.3239, 0.0011], ["Ga", 0.3359, 0.669, 0.9991], ["Ga", 0.3389, 0.1691, 0.0012], ["Ga", 0.4988, 0.5082, 0.9985], ["Ga", 0.6751, 0.8411, 0.9976], ["Ga", 0.4982, 0.996, 0.9973], ["Ga", 0.6679, 0.3345, 0.0075], ["Ga", 0.8275, 0.6622, 0.9994], ["Ga", 0.8328, 0.1758, 0.9987], ["N", 0.1701, 0.6705, 0.0134], ["N", 0.3382, 0.0025, 0.0142], ["N", 0.1694, 0.1631, 0.0151], ["N", 0.3279, 0.4974, 0.0132], ["N", 0.5043, 0.834, 0.0127], ["N", 0.5036, 0.3419, 0.0138], ["N", 0.6666, 0.6712, 0.0134], ["N", 0.8365, 0.0094, 0.0135], ["N", 0.6622, 0.164, 0.0137], ["N", 0.8383, 0.5, 0.0136], ["N", 0.9954, 0.8273, 0.0145], ["N", 0.0007, 0.3378, 0.0135], ["Ga", 0.1674, 0.6669, 0.0551], ["Ga", 0.3345, 0.0, 0.0556], ["Ga", 0.1668, 0.1662, 0.0562], ["Ga", 0.3324, 0.5, 0.0551], ["Ga", 0.5009, 0.8333, 0.0546], ["Ga", 0.4987, 0.3349, 0.0563], ["Ga", 0.6666, 0.668, 0.055], ["Ga", 0.8331, 0.001, 0.0552], ["Ga", 0.6657, 0.1636, 0.056], ["Ga", 0.8367, 0.5024, 0.056], ["Ga", 0.9994, 0.8323, 0.0558], ["Ga", 0.9999, 0.3343, 0.0552], ["N", 0.0, 0.5, 0.0695], ["N", 0.1667, 0.8333, 0.0695], ["N", 0.0, 0.0, 0.0695], ["N", 0.1667, 0.3333, 0.0695], ["N", 0.3333, 0.6667, 0.0695], ["N", 0.3333, 0.1667, 0.0695], ["N", 0.5, 0.5, 0.0695], ["N", 0.6667, 0.8333, 0.0695], ["N", 0.5, 0.0, 0.0695], ["N", 0.6667, 0.3333, 0.0695], ["N", 0.8333, 0.6667, 0.0695], ["N", 0.8333, 0.1667, 0.0695], ["Ga", 0.0, 0.5, 0.1114], ["Ga", 0.1667, 0.8333, 0.1114], ["Ga", 0.0, 0.0, 0.1114], ["Ga", 0.1667, 0.3333, 0.1114], ["Ga", 0.3333, 0.6667, 0.1114], ["Ga", 0.3333, 0.1667, 0.1114], ["Ga", 0.5, 0.5, 0.1114], ["Ga", 0.6667, 0.8333, 0.1114], ["Ga", 0.5, 0.0, 0.1114], ["Ga", 0.6667, 0.3333, 0.1114], ["Ga", 0.8333, 0.6667, 0.1114], ["Ga", 0.8333, 0.1667, 0.1114], ["N", 0.1667, 0.6667, 0.1252], ["N", 0.3333, 1.0, 0.1252], ["N", 0.1667, 0.1667, 0.1252], ["N", 0.3333, 0.5, 0.1252], ["N", 0.5, 0.8333, 0.1252], ["N", 0.5, 0.3333, 0.1252], ["N", 0.6667, 0.6667, 0.1252], ["N", 0.8333, 1.0, 0.1252], ["N", 0.6667, 0.1667, 0.1252], ["N", 0.8333, 0.5, 0.1252], ["N", 0.0, 0.8333, 0.1252], ["N", 1.0, 0.3333, 0.1252], ["Ga", 0.1667, 0.6667, 0.1672], ["Ga", 0.3333, 1.0, 0.1672], ["Ga", 0.1667, 0.1667, 0.1672], ["Ga", 0.3333, 0.5, 0.1672], ["Ga", 0.5, 0.8333, 0.1672], ["Ga", 0.5, 0.3333, 0.1672], ["Ga", 0.6667, 0.6667, 0.1672], ["Ga", 0.8333, 1.0, 0.1672], ["Ga", 0.6667, 0.1667, 0.1672], ["Ga", 0.8333, 0.5, 0.1672], ["Ga", 0.0, 0.8333, 0.1672], ["Ga", 1.0, 0.3333, 0.1672], ["N", 0.0, 0.5, 0.1809], ["N", 0.1667, 0.8333, 0.1809], ["N", 0.0, 0.0, 0.1809], ["N", 0.1667, 0.3333, 0.1809], ["N", 0.3333, 0.6667, 0.1809], ["N", 0.3333, 0.1667, 0.1809], ["N", 0.5, 0.5, 0.1809], ["N", 0.6667, 0.8333, 0.1809], ["N", 0.5, 0.0, 0.1809], ["N", 0.6667, 0.3333, 0.1809], ["N", 0.8333, 0.6667, 0.1809], ["N", 0.8333, 0.1667, 0.1809], ["Ga", 0.0, 0.5, 0.2229], ["Ga", 0.1667, 0.8333, 0.2229], ["Ga", 0.0, 0.0, 0.2229], ["Ga", 0.1667, 0.3333, 0.2229], ["Ga", 0.3333, 0.6667, 0.2229], ["Ga", 0.3333, 0.1667, 0.2229], ["Ga", 0.5, 0.5, 0.2229], ["Ga", 0.6667, 0.8333, 0.2229], ["Ga", 0.5, 0.0, 0.2229], ["Ga", 0.6667, 0.3333, 0.2229], ["Ga", 0.8333, 0.6667, 0.2229], ["Ga", 0.8333, 0.1667, 0.2229], ["N", 0.1667, 0.6667, 0.2366], ["N", 0.3333, 1.0, 0.2366], ["N", 0.1667, 0.1667, 0.2366], ["N", 0.3333, 0.5, 0.2366], ["N", 0.5, 0.8333, 0.2366], ["N", 0.5, 0.3333, 0.2366], ["N", 0.6667, 0.6667, 0.2366], ["N", 0.8333, 1.0, 0.2366], ["N", 0.6667, 0.1667, 0.2366], ["N", 0.8333, 0.5, 0.2366], ["N", 0.0, 0.8333, 0.2366], ["N", 1.0, 0.3333, 0.2366], ["H", 0.3333, 1.0, 0.2585], ["H", 0.1667, 0.1667, 0.2585], ["H", 0.3333, 0.5, 0.2585], ["H", 0.5, 0.8333, 0.2585], ["H", 0.6667, 0.6667, 0.2585], ["H", 0.6667, 0.1667, 0.2585], ["H", 0.8333, 0.5, 0.2585], ["H", 0.0, 0.8333, 0.2585], ["H", 1.0, 0.3333, 0.2585], ["O", 0.7807, 0.962, 0.804], ["La", 0.0949, 0.7879, 0.7448], ["La", 0.9029, 0.087, 0.9341], ["O", 0.4827, 0.5224, 0.96], ["La", 0.9316, 0.8264, 0.6751], ["La", 0.1364, 0.5781, 0.7995], ["O", 0.1241, 0.583, 0.7461], ["La", 0.8025, 0.8969, 0.7476], ["O", 0.1747, 0.8528, 0.9621], ["O", 0.9222, 0.58, 0.7994], ["O", 0.4702, 0.9484, 0.8957], ["La", 0.5806, 0.8812, 0.6801], ["O", 0.0997, 0.5648, 0.8498], ["O", 0.4951, 0.9855, 0.9581], ["O", 0.1599, 0.351, 0.7098], ["O", 0.9182, 0.3843, 0.6852], ["O", 0.3506, 0.4404, 0.8456], ["O", 0.0289, 0.5268, 0.9577], ["O", 0.3266, 0.6652, 0.6417], ["O", 0.9483, 0.1552, 0.7536], ["La", 0.7652, 0.8676, 0.8566], ["O", 0.7527, 0.0112, 0.8937], ["O", 0.3513, 0.7615, 0.6976], ["Zn", 0.4567, 0.6094, 0.8683], ["O", 0.4065, 0.4194, 0.7461], ["O", 0.0113, 0.0153, 0.6436], ["O", 0.4973, 0.4714, 0.6385], ["Zn", 0.1804, 0.138, 0.9481], ["O", 0.7093, 0.8747, 0.9589], ["La", 0.6401, 0.123, 0.8684], ["O", 0.848, 0.3325, 0.8693], ["O", 0.6309, 0.679, 0.8932], ["La", 0.288, 0.7804, 0.8665], ["O", 0.5689, 0.3472, 0.696], ["O", 0.8018, 0.6233, 0.961], ["O", 0.5727, 0.094, 0.8183], ["O", 0.8064, 0.6373, 0.6437], ["O", 0.676, 0.6298, 0.779], ["La", 0.0593, 0.3354, 0.8585], ["La", 0.52, 0.8563, 0.7979], ["La", 0.9831, 0.1867, 0.6716], ["O", 0.5847, 0.2589, 0.903], ["O", 0.2121, 0.1854, 0.7965], ["Zn", 0.0269, 0.0227, 0.8104], ["O", 0.8505, 0.5728, 0.9043], ["O", 0.011, 0.0899, 0.8484], ["O", 0.0035, 0.9814, 0.9632], ["O", 0.5541, 0.6216, 0.6967], ["O", 0.336, 0.6734, 0.959], ["O", 0.5934, 0.0969, 0.6981], ["La", 0.3331, 0.0502, 0.8052], ["O", 0.4975, 0.2637, 0.7818], ["O", 0.36, 0.607, 0.7854], ["La", 0.2636, 0.4572, 0.9317], ["O", 0.2769, 0.1346, 0.7067], ["Zn", 0.1921, 0.7028, 0.9434], ["La", 0.8789, 0.5653, 0.8555], ["O", 0.3545, 0.1731, 0.6431], ["La", 0.3759, 0.0426, 0.9268], ["La", 0.3146, 0.9869, 0.672], ["O", 0.1701, 0.337, 0.6434], ["La", 0.4515, 0.4564, 0.7977], ["La", 0.1553, 0.6223, 0.6718], ["La", 0.6609, 0.5291, 0.7315], ["La", 0.7227, 0.3379, 0.7988], ["O", 0.2897, 0.8143, 0.8133], ["O", 0.8379, 0.9683, 0.6976], ["La", 0.1889, 0.2048, 0.7461], ["O", 0.9074, 0.7859, 0.8397], ["O", 0.9992, 0.897, 0.7785], ["La", 0.4392, 0.3037, 0.8665], ["O", 0.6402, 0.4229, 0.837], ["O", 0.0356, 0.3208, 0.9079], ["Zn", 0.8581, 0.7165, 0.7985], ["O", 0.1282, 0.2727, 0.9626], ["O", 0.5107, 0.0113, 0.6433], ["O", 0.1708, 0.7879, 0.9079], ["O", 0.5707, 0.8337, 0.7478], ["La", 0.3616, 0.3517, 0.6771], ["O", 0.0956, 0.0352, 0.911], ["La", 0.3703, 0.6171, 0.7342], ["La", 0.5382, 0.821, 0.9259], ["Zn", 0.8915, 0.1503, 0.7937], ["La", 0.9498, 0.3589, 0.7331], ["La", 0.688, 0.2707, 0.6659], ["O", 0.8664, 0.7379, 0.7246], ["La", 0.9819, 0.7915, 0.9316], ["O", 0.675, 0.8162, 0.6419], ["O", 0.1146, 0.8029, 0.6967], ["O", 0.7422, 0.3517, 0.7477], ["Zn", 0.1244, 0.0393, 0.8708], ["O", 0.8232, 0.2114, 0.9602], ["O", 0.2975, 0.0563, 0.8588], ["La", 0.6169, 0.5023, 0.9258], ["O", 0.3405, 0.6367, 0.8963], ["O", 0.8191, 0.1808, 0.6407], ["O", 0.3822, 0.3665, 0.9069], ["O", 0.1462, 0.8065, 0.6417], ["La", 0.8661, 0.3796, 0.9229], ["O", 0.3121, 0.9776, 0.7575], ["O", 0.5276, 0.7859, 0.8445], ["La", 0.4976, 0.1696, 0.7344], ["O", 0.3577, 0.1844, 0.9621], ["O", 0.9553, 0.3296, 0.8065], ["Zn", 0.6281, 0.634, 0.6578]]}, "definitions": "The barrier for holes is the channel's valence edge less the insulator's, and that for electrons is the insulator's conduction edge less the channel's. By our own rule, the glass's valence edge passes over one filled level for every 20 anions, which in oxides usually puts it 0.2 to 0.7 eV under the highest, and with nitrogen can put it further. Its conduction edge passes over up to as many empty levels that are spread over fewer than ten atoms.", "run_times": ["r²SCAN and HSE06 on the channel's crystal (4 atoms): 11 s on 16 vCPUs (Intel Xeon).", "melt, quench and vibrations of the glass with PET-MAD, 6 runs (96 atoms): 1,725 to 1,817 s each on 4 vCPUs (AMD EPYC).", "r²SCAN relaxation of the glass in the DFT code, 6 runs (96 atoms): 185 to 885 s each on 16 vCPUs (AMD EPYC).", "levels of the glass in the DFT code, once with HSE06 and twice with dielectric-dependent PBE0, 6 runs (96 atoms): 302 to 584 s each on 16 vCPUs (AMD EPYC, Intel Xeon).", "melt and quench of the insulator on the channel with PET-MAD, 10 runs (273 atoms): 921 to 1,652 s each on 16 vCPUs (AMD EPYC, Intel Xeon).", "r²SCAN relaxation of the stack in the DFT code, 10 runs (363 atoms): 417 to 1,070 s each on 16 vCPUs (AMD EPYC, Intel Xeon)."]}